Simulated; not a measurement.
{"property": "formation energy and charge levels of a defect in a 2D semiconductor or insulator", "host": "monolayer SnS₂ (1T)", "formula": "SnS2", "defect": "As on a site of Sn", "symbol": "As_Sn", "series": ["Atoms on a site of Sn, in monolayer SnS₂, with what is put in changing", "Monolayers with As on the site of a cation, with the host changing"], "method": "Plane-wave PAW DFT in our DFT code, on a free-standing monolayer that repeats only in its plane, with no symmetry and no vibrations. r²SCAN+rVV10 made 50 rough relaxations in a cell of 36 sites at one k-point, from different sites, remade bonds, random moves and net spins, and from the lowest neutral shapes among 120 relaxations in the learned potential PET-MAD and in another. r²SCAN+rVV10 relaxed the lowest few at each charge in the main cell of 108 sites at Γ, and HSE06, which has no dispersion here, relaxed the lowest few of those, and each charge's shape at the next. r²SCAN+rVV10 also tried HSE06's lowest. rev-vdW-DF2 relaxed only r²SCAN+rVV10's lowest, or failing that HSE06's. Each of these three functionals has its own lattice, which is held. Forces were brought under 0.025 eV/Å. The charges from −2 to +2 were tried. The screened hybrid is a single point on HSE06's structure. It is r²SCAN with a share of exact exchange that follows the sheet's calculated screening, from 13% at short range to 100% at long range. Spin–orbit coupling is only in the values that name it, which are single points with any moment along the normal. Each listed charge's lowest state in the main cell was tested by our DFT code's search for lower electronic states. A charged cell is corrected to a lone defect by our own form of the dielectric-slab correction (after Komsa and others, Phys. Rev. X 4, 031044), with r²SCAN+rVV10's static polarisabilities and the far atoms' potentials.", "lab_check_and_known_error": "This kind missed its lab check for levels, sites and ionisation energies, and passed it for the type of doping. The levels were measured by tunnelling in Mo and W dichalcogenides on substrates, while these sheets are free, and are themselves uncertain by 0.1 to 0.35 eV. With spin–orbit shifts added, HSE06's one-electron levels missed 21 measured depths by 0.30 eV on average (14% of the gap, against a mark of 10%), mostly by being shallower, and ordered 87% of clearly different pairs rightly. Its charge transition levels missed 12 by 0.29 eV (15%), the screened hybrid's by 0.27 (14%), and both ordered only 55% rightly. HSE06 had the measured type of doping in 24 of 26 cases, and the site, shape or spin in 10 of 14, some of them measured on thicker crystals, and two hosts' ionisation energies missed by 3% on average. Before doubtful measurements were set aside those were 25 of 29, 10 of 15 and, for three hosts, 6%. No formation energy was checked against a measurement. In r²SCAN+rVV10, and mostly in Mo and W dichalcogenides, a cell about twice as large moved formation energies and levels by 0.02 eV on average (under 1% of the mean energy or gap), though a shallow carrier's can move by 0.2. In that functional VASP repeated 49 formation energies to 0.02 eV on average (0.7% of their mean size), and 99 levels to under 0.01 eV (0.3% of the gap). In 59 cases from across this kind, a search with three times the starts found an HSE06 state that was over 0.1 eV lower (4% of a typical gap) at 10 of 195 charges, by up to 0.85 eV, though at none in a Mo or W dichalcogenide.", "definitions": "A defect counts as named while its guests stay near their sites and no other atom leaves its own by most of a bond. Other defects of the same atoms, such as swaps, weren't searched in full. Charge transition levels are thermodynamic, between the lowest shapes and spins found at each charge, and include the weakly screened energy of charging a sheet in vacuum. Of the band gaps, only the screened hybrid's and G₀W₀'s have that energy too, so a level just beyond another method's edge (a negative depth) can be inside a free sheet's gap. The screened hybrid's depths can be a few tenths of an eV too large, as its gap is mostly wider than G₀W₀'s and lacks spin–orbit coupling. A substrate or a dielectric would narrow the gap, and make donors and acceptors shallower. A carrier spreads over the cell if its mean weight on the outer half of the atoms is over 60% of that on all. A charge that is only such a carrier isn't counted, and a method that doesn't hold a charge has no value for its levels. A defect that is positive at mid-gap acts as a donor, and one that is negative as an acceptor, while a neutral one may still be a deep trap. There two charges are given where a level lies within 0.1 eV, and a neutral defect's spread carrier counts as given up. The screening length is 2π times the in-plane polarisability. One-electron levels are Kohn–Sham eigenvalues above that method's valence band, aligned by the far atoms with no charge correction. They're among the ten bands on either side of the last filled one, less those that spread over the cell. Without spin or spin–orbit coupling each holds two electrons. HSE06's solid reservoirs have r²SCAN+rVV10's cells, which are scaled to its own minimum unless they hold layers, chains or molecules. In a limit that is rich in one of the host's elements, the monolayer sets the other's, and no further compound is considered. A method in which the monolayer is unstable against its elements has no such limits. Heights count from the bent sheet, and nearest atoms are in Å from the defect's middle, with z along the normal. Moments are Hirshfeld's. A small v is a vacancy.", "notes": ["At the charge -2, r²SCAN+rVV10 didn't hold a further electron at the defect."], "host_values": {"lattice_constants_Å": {"HSE06": [3.66], "r²SCAN+rVV10": [3.655], "rev-vdW-DF2": [3.683]}, "bonds_in_HSE06_Å": {"Sn–S": [2.56]}, "band_gap_eV": {"HSE06": 2.52, "screened hybrid": 3.58, "r²SCAN+rVV10": 1.95, "rev-vdW-DF2": 1.48, "r²SCAN+rVV10 with spin–orbit coupling": 1.96, "G₀W₀ from r²SCAN, on HSE06's structure": 3.38}, "valence_band_from_the_vacuum_eV": {"HSE06": -7.44, "screened hybrid": -8.03, "r²SCAN+rVV10": -7.11, "rev-vdW-DF2": -6.95, "r²SCAN+rVV10 with spin–orbit coupling": -7.11}, "static_screening_length_in_r²SCAN+rVV10_Å": 46.2, "carriers_trapped_by_the_perfect_sheet": {"about": "In the same cells and methods, the sheet with no defect was searched for a pair of holes or of electrons that traps itself, from joined atoms and broken bonds, and in HSE06 for a single carrier, from a few distortions. A positive depth means that they are lower trapped than in the band, and a negative one that the state is metastable. No barrier to trapping was calculated, and none of this was checked against a measurement.", "states": [{"carriers": "two holes", "structure_in_HSE06": "Of the host's atoms, these have drawn together: S–S from 3.66 to 2.11 Å. Of the host's atoms, these have drawn apart: S–Sn from 2.56 to 3.73 Å and S–Sn from 2.56 to 3.74 Å. The sheet bends by 0.2 Å across the cell.", "transition": "(+2/0)", "above_the_valence_band_eV": {"HSE06": 0.08, "screened hybrid": 0.51, "r²SCAN+rVV10": -0.37}}]}, "formation_energy_eV_per_formula_unit": {"HSE06": -1.36, "r²SCAN+rVV10": -1.38, "rev-vdW-DF2": -1.11}}, "formation_energy_when_neutral_eV": {"from solid As (R-3m) and α-Sn": {"HSE06": 2.0, "r²SCAN+rVV10": 2.01, "rev-vdW-DF2": 1.65}, "on the two limits": "They are lower bounds, since a guest's own compounds with the host's elements may form first, which can raise them by several eV.", "Sn-rich, with As from solid As (R-3m)": {"HSE06": 2.0, "r²SCAN+rVV10": 2.01, "rev-vdW-DF2": 1.65}, "S-rich, with As from solid As (R-3m)": {"HSE06": 0.64, "r²SCAN+rVV10": 0.63, "rev-vdW-DF2": 0.54}}, "charge_with_the_Fermi_level_at_mid_gap": {"HSE06": "0", "screened hybrid": "0", "r²SCAN+rVV10": "0", "rev-vdW-DF2": "0"}, "charges_stable_within_the_gap": {"HSE06": [1, 0, -1], "screened hybrid": [1, 0, -1]}, "charge_transition_levels": [{"transition": "(+2/+1)", "caution": "Some of these results are doubtful; see the notes after them.", "from_the_vacuum_eV": {"HSE06": -7.99, "screened hybrid": -8.17, "r²SCAN+rVV10": -8.16, "rev-vdW-DF2": -7.83, "r²SCAN+rVV10 with spin–orbit coupling": -8.15}, "above_the_valence_band_eV": {"HSE06": -0.54, "screened hybrid": -0.15, "r²SCAN+rVV10": -1.04, "rev-vdW-DF2": -0.88, "r²SCAN+rVV10 with spin–orbit coupling": -1.04}, "below_the_conduction_band_eV": {"HSE06": 3.07, "screened hybrid": 3.73, "r²SCAN+rVV10": 3.0, "rev-vdW-DF2": 2.36, "r²SCAN+rVV10 with spin–orbit coupling": 3.0}, "notes_on_the_results": {"caution": ["In HSE06 and the screened hybrid the perfect sheet's own level for trapped holes is deeper than this one or within 0.2 eV of it, so in this step the defect holds them little better, if at all. At the charge +2 the carrier is lower when spread over the cell in r²SCAN+rVV10, where a higher state that holds it is counted."]}}, {"transition": "(+1/0)", "from_the_vacuum_eV": {"HSE06": -6.5, "screened hybrid": -6.61, "r²SCAN+rVV10": -6.6, "rev-vdW-DF2": -6.69, "r²SCAN+rVV10 with spin–orbit coupling": -6.59}, "above_the_valence_band_eV": {"HSE06": 0.95, "screened hybrid": 1.42, "r²SCAN+rVV10": 0.52, "rev-vdW-DF2": 0.25, "r²SCAN+rVV10 with spin–orbit coupling": 0.52}, "below_the_conduction_band_eV": {"HSE06": 1.58, "screened hybrid": 2.17, "r²SCAN+rVV10": 1.44, "rev-vdW-DF2": 1.23, "r²SCAN+rVV10 with spin–orbit coupling": 1.44}}, {"transition": "(0/-1)", "from_the_vacuum_eV": {"HSE06": -5.85, "screened hybrid": -5.9, "r²SCAN+rVV10": -5.85, "rev-vdW-DF2": -5.99, "r²SCAN+rVV10 with spin–orbit coupling": -5.85}, "above_the_valence_band_eV": {"HSE06": 1.59, "screened hybrid": 2.13, "r²SCAN+rVV10": 1.27, "rev-vdW-DF2": 0.96, "r²SCAN+rVV10 with spin–orbit coupling": 1.27}, "below_the_conduction_band_eV": {"HSE06": 0.93, "screened hybrid": 1.46, "r²SCAN+rVV10": 0.69, "rev-vdW-DF2": 0.53, "r²SCAN+rVV10 with spin–orbit coupling": 0.69}}], "agreement_of_the_methods": "HSE06, r²SCAN+rVV10 and rev-vdW-DF2 agree on the sign of the formation energy from the elements, and span 0.36 eV, or 18% of the largest. HSE06, screened hybrid, r²SCAN+rVV10 and rev-vdW-DF2 agree on its charge at mid-gap. From the vacuum, the 4 functionals' (+2/+1) levels span 0.34 eV, or 13% of HSE06's gap. From the vacuum, the 4 functionals' (+1/0) levels span 0.19 eV, or 8% of HSE06's gap. From the vacuum, the 4 functionals' (0/-1) levels span 0.14 eV, or 6% of HSE06's gap.", "states": [{"charge": 2, "method": "HSE06", "net_spin_μB": 1, "structure": "One S lies 0.32 Å outwards and 1.04 Å sideways from a site of S, with 1 S at 2.04 Å, 1 As at 2.48 Å and 1 Sn at 2.85 Å. From it, that site's other neighbours are 1 Sn at 3.90 Å. One As lies 0.18 Å along the normal and 0.14 Å sideways from a site of Sn, with 5 S at 2.30, 2.41, 2.48 (×2) and 2.54 Å. From it, that site's other neighbours are 1 S at 2.94 Å. Those two sites are 2.56 Å apart. Of the host's atoms, these have drawn apart: S–Sn from 2.56 to 3.68 Å. The sheet bends by 0.1 Å across the cell.", "largest_moments_μB": ["S 0.24", "S 0.23", "S 0.15", "As 0.14", "S 0.11"], "Bader_charges_e": ["S -0.30", "As +1.03"], "one_electron_levels_in_the_gap_eV": {"HSE06": ["0.02: up, filled, 92% on S, 7% on Sn", "0.48: up, filled, 80% on S, 17% on As", "0.07: down, filled, 92% on S, 6% on Sn", "1.53: down, empty, 79% on S, 16% on As, 5% on Sn"], "r²SCAN+rVV10 with spin–orbit coupling": ["0.04: filled", "0.33: filled", "0.89: empty"]}, "charge_correction_eV": 2.38, "nearest_atoms": ["S 0.74 0.01 1.78", "As -0.74 -0.01 -0.21", "S -0.09 1.87 1.95", "S -0.64 -1.89 -1.52", "S -2.40 1.14 -1.52", "S -2.47 -0.92 1.29", "S 1.17 1.22 -1.35", "Sn 3.03 0.29 0.10", "Sn 1.16 -3.29 -0.25", "S 2.89 -1.88 -1.29", "S 3.22 2.32 1.58", "S -0.62 -4.02 1.31", "Sn -2.56 -3.07 -0.08", "S 4.74 -0.91 1.53", "S 2.89 -4.10 1.42", "Sn -4.36 0.08 -0.10", "Sn 1.26 3.26 0.22", "Sn -2.66 3.37 -0.22"]}, {"charge": 1, "method": "HSE06", "net_spin_μB": 0, "structure": "One As lies on a site of Sn, with 6 S at 2.39 Å.", "Bader_charges_e": ["As +1.25"], "one_electron_levels_in_the_gap_eV": {"HSE06": ["1.68: empty, 76% on S, 16% on As, 8% on Sn"], "r²SCAN+rVV10 with spin–orbit coupling": ["0.99 (×2): empty"]}, "charge_correction_eV": 0.6, "nearest_atoms": ["As 0.00 0.00 0.00", "S 0.00 -1.94 -1.40", "S 1.68 0.97 -1.40", "S -1.68 0.97 -1.40", "S 1.68 -0.97 1.40", "S -1.68 -0.97 1.40", "S 0.00 1.94 1.40", "Sn 1.83 -3.16 0.00", "Sn -1.83 3.16 0.01", "Sn 3.65 0.00 0.00", "Sn 1.82 3.17 0.00", "Sn -1.83 -3.16 0.00", "Sn -3.65 0.00 0.01"], "next_states_found": [{"higher_by_eV": {"HSE06": 0.55}, "net_spin_μB": 0, "structure": "One As lies 0.09 Å sideways from a site of Sn, with 5 S at 2.46, 2.50, 2.52, 2.60 and 2.62 Å. From it, that site's other neighbours are 1 S at 2.73 Å. Of the host's atoms, these have drawn together: S–S from 3.66 to 2.06 Å. Of the host's atoms, these have drawn apart: S–Sn from 2.56 to 3.81 Å and S–Sn from 2.56 to 3.82 Å. The sheet bends by 0.1 Å across the cell."}]}, {"charge": 0, "method": "HSE06", "net_spin_μB": 1, "structure": "One As lies on a site of Sn, with 6 S at 2.49 (×4) and 2.50 (×2) Å.", "largest_moments_μB": ["S 0.13", "As 0.13", "S 0.13", "S 0.13", "S 0.13", "S 0.12", "S 0.12"], "Bader_charges_e": ["As +1.09"], "one_electron_levels_in_the_gap_eV": {"HSE06": ["0.86: up, filled, 78% on S, 16% on As, 6% on Sn", "1.65: down, empty, 77% on S, 15% on As, 8% on Sn"], "r²SCAN+rVV10 with spin–orbit coupling": ["0.70: filled", "1.07: empty"]}, "nearest_atoms": ["As 0.00 0.00 0.00", "S 0.00 -2.03 -1.43", "S 1.76 1.02 -1.43", "S -1.77 1.02 -1.42", "S 1.77 -1.02 1.43", "S -1.77 -1.02 1.44", "S 0.00 2.05 1.44", "Sn 1.81 -3.14 0.00", "Sn -1.82 3.15 0.01", "Sn 3.63 0.00 0.00", "Sn 1.81 3.15 0.01", "Sn -1.82 -3.14 0.01", "Sn -3.63 0.00 0.01"]}, {"charge": -1, "method": "HSE06", "net_spin_μB": 0, "structure": "One As lies on a site of Sn, with 6 S at 2.58 (×2), 2.59 (×3) and 2.61 Å.", "Bader_charges_e": ["As +1.02"], "one_electron_levels_in_the_gap_eV": {"HSE06": ["0.94: filled, 80% on S, 14% on As, 6% on Sn"], "r²SCAN+rVV10 with spin–orbit coupling": ["0.85 (×2): filled"]}, "charge_correction_eV": 0.6, "nearest_atoms": ["As 0.00 0.00 0.00", "S 0.00 -2.12 -1.45", "S 1.84 1.07 -1.45", "S 1.85 -1.07 1.47", "S -1.86 1.07 -1.45", "S -1.86 -1.07 1.47", "S 0.00 2.15 1.47", "Sn 1.80 -3.13 0.01", "Sn 3.61 0.00 0.00", "Sn -1.81 3.13 0.01", "Sn -3.62 0.00 0.01", "Sn 1.80 3.14 0.01", "Sn -1.82 -3.12 0.01"]}], "lowest_neutral_shapes_of_the_search": [{"method": "r²SCAN+rVV10, roughly, in the small cell", "above_the_lowest_eV": 0.0, "net_spin_μB": 1, "structure": "One As lies on a site of Sn, with 6 S at 2.51 Å."}, {"method": "r²SCAN+rVV10, roughly, in the small cell", "above_the_lowest_eV": 1.78, "net_spin_μB": 1, "structure": "One As lies 0.15 Å along the normal and 0.12 Å sideways from a site of Sn, with 4 S at 2.39, 2.50 (×2) and 2.63 Å. From it, that site's other neighbours are 2 S at 2.71 and 2.74 Å. Of the host's atoms, these have drawn together: S–S from 3.66 to 2.11 Å. Of the host's atoms, these have drawn apart: S–Sn from 2.57 to 3.30 Å and S–Sn from 2.57 to 3.83 Å."}, {"method": "r²SCAN+rVV10, roughly, in the small cell", "above_the_lowest_eV": 2.3, "net_spin_μB": 1, "structure": "One As lies 0.27 Å along the normal and 0.59 Å sideways from a site of Sn, with 5 S at 2.33 (×2), 2.34, 2.59 and 2.64 Å. From it, that site's other neighbours are 1 S at 2.99 Å. Of the host's atoms, these have drawn together: S–S from 3.61 to 2.11 Å."}], "run_times": ["r²SCAN+rVV10 single point in our DFT code (36 atoms): 12 s on 4 vCPUs (AMD EPYC).", "r²SCAN+rVV10 rough relaxations of the search, up to eight in turn, in our DFT code, 12 runs (36 atoms): 46 to 637 s each on 4 vCPUs (AMD EPYC, Intel Xeon).", "relaxations with a learned potential, and not DFT (36 atoms): 12 s on one shared H100.", "relaxations with the learned potential PET-MAD, and not DFT (36 atoms): 191 s on 16 vCPUs (AMD EPYC).", "r²SCAN+rVV10 single point in our DFT code, 6 runs (108 atoms): 27 to 206 s each on 16 vCPUs (AMD EPYC, Intel Xeon).", "r²SCAN+rVV10 relaxation in our DFT code, 7 runs (108 atoms): 53 to 202 s each on 16 vCPUs (AMD EPYC, Intel Xeon).", "HSE06 single point in our DFT code (108 atoms): 14 s on one H100.", "HSE06 relaxation in our DFT code, 8 runs (108 atoms): 165 to 730 s each on 16 vCPUs (AMD EPYC, Intel Xeon).", "HSE06 search for a lower electronic state in our DFT code (108 atoms): 1,028 s on 32 vCPUs (Intel Xeon).", "r²SCAN+rVV10 search for a lower electronic state in our DFT code, 4 runs (108 atoms): 78 to 271 s each on 16 vCPUs (AMD EPYC, Intel Xeon).", "screened hybrid single point in our DFT code (108 atoms): 26 s on one H200.", "screened hybrid single point with a search for a lower electronic state in our DFT code (108 atoms): 1,314 s on 32 vCPUs (AMD EPYC).", "rev-vdW-DF2 single point in our DFT code (108 atoms): 23 s on 16 vCPUs (AMD EPYC).", "rev-vdW-DF2 relaxation with a search for a lower electronic state in our DFT code, 4 runs (108 atoms): 51 to 290 s each on 16 vCPUs (AMD EPYC, Intel Xeon).", "r²SCAN+rVV10 spin–orbit single point in our DFT code (108 atoms): 13 s on one H200.", "r²SCAN+rVV10 spin–orbit single point with a search for a lower electronic state in our DFT code (108 atoms): 271 s on 32 vCPUs (AMD EPYC).", "HSE06 search for a lower electronic state in our DFT code, 3 runs (108 atoms): 734 to 977 s each on 16 vCPUs (AMD EPYC, Intel Xeon).", "screened hybrid single point with a search for a lower electronic state in our DFT code, 3 runs (108 atoms): 31 to 68 s each on one H200.", "r²SCAN+rVV10 spin–orbit single point with a search for a lower electronic state in our DFT code (108 atoms): 13 s on one H100.", "r²SCAN+rVV10 spin–orbit single point with a search for a lower electronic state in our DFT code, 2 runs (108 atoms): 13 to 21 s each on one H200."]}